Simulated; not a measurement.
{"subject": "A step of wet etching: the Si–O bond of Si(OSiH₃)₂Cl–OSiH₃, attacked in water by H₃PO₄, with 3 further water molecules", "context": "The cluster is a free molecule that stands for one site of SiO₂, with no lattice to hold it. The etchant is met in hot phosphoric acid. Clusters and etchants are crossed systematically, so this needn't be a workable etch, and one step's rate isn't a film's etch rate.", "cluster_smiles": "[SiH3]O[Si:1](Cl)(O[SiH3])[O:2][SiH3]", "etchant_smiles": "[OH:3]P(O)(O)=O", "numbered_atoms": "1 is the centre, 2 leaves it, and 3 or an atom like it attacks. Protons on N, O, S and halogens are free to move, so the names are of the starting forms.", "total_charge": 0, "method": {"search": "A learned potential (OrbMol-v2), with a correction for the solvent that we fitted to DFT, searched at random for the complexes, intermediates and saddles, with protons passing directly or by way of the other molecules. It kept only paths on which the named etchant breaks the named bond, though a water may bind the centre too, and which leave the cluster's other bonds whole. So an attack by another of the molecules, on another bond or on a capping group may be faster. Most of that search ran on a quicker network that we taught to copy the potential, which then refined the lowest. All structures are closed shells, so no path by way of radicals, or of the solid's own electrons and holes, was searched.", "structures_and_vibrations": "B3LYP-D4 in PySCF, in a C-PCM continuum of water with SMD's radii (but at least 2 Å for metals), then converged the lowest candidates, followed each saddle downhill to both its ends by relaxations in short steps, and gave the vibrations, by differences of its forces. Its basis is def2-SVP on H to F, and def2-TZVP on heavier atoms without the main groups' f functions, with diffuse functions on N, chalcogens and halogens. Every structure, vibration and energy here is from DFT or beyond. ", "energies": "Final energies are single points by PySCF, in the def2-TZVPD basis with density fitting, in SMD's continuum of water at 25 °C, with SMD18's radii for Br and I and at least 2 Å for each metal. Elements past Kr have def2's scalar-relativistic core potentials, and there is no other relativity, no spin–orbit coupling and no counterpoise correction. The second continuum is C-PCM, with 1.2 times the van der Waals radii (1.32 Å for H, and at least 2.4 Å for metals) and no surface tensions. The values in a vacuum are on the same structures. There most ions with two or more negative charges don't bind their last electrons, which only the basis holds in. CCSD(T) is a composite estimate of its basis limit in a vacuum, with ωB97M-V's solvation energy added: Hartree–Fock in quadruple zeta, MP2's correlation extrapolated from triple and quadruple zeta (both by PySCF), and Psi4's DLPNO-CCSD(T) less its local MP2 in triple zeta, with its normal cut-offs, but for a tight one on pairs and looser ones on triples. The bases are jun-cc-pV(n+d)Z for H, B to F and Al to Cl, cc-pwCVnZ for the d block, and aug-cc-pwCVnZ less its highest diffuse shell for the heavier p block, with core potentials from Cu on. The d block's outer cores and the heavier p block's d shells are correlated, and other cores are frozen. On 14 small reactions of ours, the local approximation was 0.014 eV (0.6% of their mean size) from canonical CCSD(T) on average, and at most 0.04 eV (3%), and bound every complex a little too weakly.", "charges_and_bond_orders": "Charges, Wiberg's bond orders (both in intrinsic atomic orbitals) and frontier levels are ωB97M-V's in SMD. Atoms are numbered by their lines in that point's own structure, and angles are in degrees.", "free_energies": "A free energy adds to each method's energy the zero-point and thermal terms of a rigid rotor and harmonic oscillator, with Grimme's free-rotor entropy for soft modes, at 1 mol/L. Each state is the lowest arrangement that was found for it, with no symmetry number or entropy of conformers, so values are for one bond. Changes of conformer and of hydrogen bonds, the moves of protons away from an intermediate's centre or within the reactants' and products' complexes, and a metal's uptake of water are all taken to be fast.", "barriers_and_rates": "The barrier is the largest rise in free energy along the path, from the separate reactants, their complex, or any intermediate that is reached before that rise's top. B3LYP-D4, with estimated thermal terms, judges which minima off the path are so reached. But where such a minimum seemed deep enough to raise the barrier, and its way in lay within about 30 kJ/mol of that top, ωB97M-V at 25 °C settles it for all methods. Every method's barrier is along the path that is lowest by ωB97M-V, which needn't be its own lowest. Rates are Eyring's, with no tunnelling or recrossing. The continuum is that of pure water at 25 °C at every temperature, which is a rough stand-in for a hot or concentrated bath, and its own entropy is counted in the energy. Bringing molecules together costs a gas's entropy here, so a barrier from the separate reactants probably grows too fast with temperature, by roughly 15 kJ/mol in 100 K, and these rates give no reliable activation energy."}, "known_errors": "These calculations missed their check against measurements, in every method. On 31 measured rates of molecules in water, ωB97M-V's barriers are 13 kJ/mol (17%) off on average, which is over a hundredfold in rate. It orders 49 of 53 clearly different pairs of molecules' rates rightly, but its differences are about as far off as the measured ones are large. Against 19 etch rates of Si, Ge and their compounds, each taken as one site's barrier, it's 27 kJ/mol (30%) off, and orders only 16 of 21 clear pairs rightly, so it doesn't predict selectivities. Its 22 activation energies are 30 kJ/mol (51%) too low on average. No molecule tested an oxidation, fluoride's attack on Si, or any bond of Si or Ge but Si–O, and nothing tested HfO₂, ZrO₂, a low-k film or any III–V compound but AlN. For Si–O bonds, ωB97M-V's barriers are 13 kJ/mol (19%) too high on average for four methylsiloxanes with H₃O⁺ and OH⁻, but 30 (30%) too low against six etch rates of silica. In our own tests, three new searches in place of the one, with an earlier and less thorough way of following them up, moved 102 barriers by 4 kJ/mol (6%) on average, 13 of them by over 10, and by at most 26. Converging and vibrating the structures again in a triple-zeta basis on every atom moved 21 smaller cases' barriers by 1.2 kJ/mol (1.4%) on average, and by at most 4. The forces leave out the grid's response. Adding it, on a finer grid, moved 34 structures' free energies by 0.3 kJ/mol on average (0.4% of a typical barrier), and by at most 3.", "separate_reactants": {"about": "The zero of every level is the cluster alone at 1 mol/L, and the etchant together with its waters at 1 mol/L, each in the continuum.", "cluster": {"centre": "Si3", "centre's_charge": 1.79, "centre's_neighbours": [{"atoms": "Si3–O7", "group": "O(Si), which leaves", "length_ang": 1.606, "bond_order": 0.75, "charge": -1.01, "hydrogen_bonds_accepted": 0}, {"atoms": "Si3–O2", "group": "O(Si)", "length_ang": 1.607, "bond_order": 0.74, "charge": -1.01, "hydrogen_bonds_accepted": 0, "angle_from_the_leaving_atom": 111}, {"atoms": "Si3–Cl4", "group": "Cl", "length_ang": 2.071, "bond_order": 0.84, "charge": -0.37, "hydrogen_bonds_accepted": 0, "angle_from_the_leaving_atom": 109}, {"atoms": "Si3–O5", "group": "O(Si)", "length_ang": 1.607, "bond_order": 0.75, "charge": -1.01, "hydrogen_bonds_accepted": 0, "angle_from_the_leaving_atom": 109}], "highest_filled_eV": -11.166, "lowest_empty_eV": 0.632, "imaginary_modes_counted_as_real_per_cm": ["17i", "7i"]}, "etchant_with_its_waters": {"molecules": "H₃PO₄ + 3 H₂O", "highest_filled_eV": -11.023, "imaginary_modes_counted_as_real_per_cm": ["14i"]}}, "mechanism": "associative: the centre takes a new group, and the bond breaks afterwards", "lowest_path_found": [{"point": "the reactants' complex", "molecules": "Si₄H₉O₃Cl + H₃PO₄ + 3 H₂O", "free_energy_at_25_C_kJ_per_mol": {"ωB97M-V": 35.0, "PBE0-D3(BJ)": 33.1, "r²SCAN-D4": 33.4, "LC-ωPBE-D3(BJ)": 33.0, "ωB97M-V in C-PCM": 36.9}, "energy_without_thermal_terms_by_ωB97M-V_kJ_per_mol": -42.2, "centre": "Si3", "centre's_charge": 1.77, "centre's_neighbours": [{"atoms": "Si3–O7", "group": "O(Si), which leaves", "length_ang": 1.602, "bond_order": 0.76, "charge": -1.0, "hydrogen_bonds_accepted": 0}, {"atoms": "Si3–O2", "group": "O(Si)", "length_ang": 1.602, "bond_order": 0.76, "charge": -1.0, "hydrogen_bonds_accepted": 0, "angle_from_the_leaving_atom": 113}, {"atoms": "Si3–Cl4", "group": "Cl", "length_ang": 2.063, "bond_order": 0.86, "charge": -0.35, "hydrogen_bonds_accepted": 0, "angle_from_the_leaving_atom": 108}, {"atoms": "Si3–O5", "group": "O(Si)", "length_ang": 1.631, "bond_order": 0.71, "charge": -1.0, "hydrogen_bonds_accepted": 1, "angle_from_the_leaving_atom": 109}]}, {"point": "saddle 1", "what": "Between the two ends of its descents, Si3–O13 forms.", "unstable_mode_per_cm": "125i", "that_mode_mostly_changes": ["Si3–O13"], "free_energy_at_25_C_kJ_per_mol": {"ωB97M-V": 52.4, "PBE0-D3(BJ)": 56.2, "r²SCAN-D4": 53.3, "LC-ωPBE-D3(BJ)": 54.6, "ωB97M-V in C-PCM": 53.3}, "energy_without_thermal_terms_by_ωB97M-V_kJ_per_mol": -29.5, "centre": "Si3", "centre's_charge": 1.76, "centre's_neighbours": [{"atoms": "Si3–O7", "group": "O(Si), which leaves", "length_ang": 1.613, "bond_order": 0.76, "charge": -1.0, "hydrogen_bonds_accepted": 0}, {"atoms": "Si3–O2", "group": "O(Si)", "length_ang": 1.627, "bond_order": 0.72, "charge": -0.99, "hydrogen_bonds_accepted": 1, "angle_from_the_leaving_atom": 118}, {"atoms": "Si3–Cl4", "group": "Cl", "length_ang": 2.169, "bond_order": 0.7, "charge": -0.44, "hydrogen_bonds_accepted": 0, "angle_from_the_leaving_atom": 97}, {"atoms": "Si3–O5", "group": "O(Si)", "length_ang": 1.637, "bond_order": 0.7, "charge": -0.99, "hydrogen_bonds_accepted": 1, "angle_from_the_leaving_atom": 120}, {"atoms": "Si3–O13", "group": "O(P)", "length_ang": 2.262, "bond_order": 0.21, "charge": -0.99, "hydrogen_bonds_accepted": 0, "angle_from_the_leaving_atom": 81}]}, {"point": "intermediate 1", "what": "an adduct", "molecules": "Si₄H₁₂PO₇Cl + 3 H₂O", "free_energy_at_25_C_kJ_per_mol": {"ωB97M-V": 37.4, "PBE0-D3(BJ)": 38.4, "r²SCAN-D4": 35.1, "LC-ωPBE-D3(BJ)": 39.0, "ωB97M-V in C-PCM": 36.5}, "energy_without_thermal_terms_by_ωB97M-V_kJ_per_mol": -41.3, "centre": "Si3", "centre's_charge": 1.79, "centre's_neighbours": [{"atoms": "Si3–O7", "group": "O(Si), which leaves", "length_ang": 1.63, "bond_order": 0.73, "charge": -1.0, "hydrogen_bonds_accepted": 0}, {"atoms": "Si3–O2", "group": "O(Si)", "length_ang": 1.644, "bond_order": 0.7, "charge": -1.0, "hydrogen_bonds_accepted": 1, "angle_from_the_leaving_atom": 120}, {"atoms": "Si3–Cl4", "group": "Cl", "length_ang": 2.412, "bond_order": 0.46, "charge": -0.57, "hydrogen_bonds_accepted": 0, "angle_from_the_leaving_atom": 88}, {"atoms": "Si3–O5", "group": "O(Si)", "length_ang": 1.648, "bond_order": 0.7, "charge": -0.99, "hydrogen_bonds_accepted": 1, "angle_from_the_leaving_atom": 121}, {"atoms": "Si3–O13", "group": "O(P)", "length_ang": 1.805, "bond_order": 0.47, "charge": -0.95, "hydrogen_bonds_accepted": 0, "angle_from_the_leaving_atom": 92}]}, {"point": "saddle 2", "what": "Between the two ends of its descents, Si3–O7 breaks and H28 moves from O13 to O7.", "unstable_mode_per_cm": "629i", "that_mode_mostly_changes": ["O13–H28", "O7–H28"], "free_energy_at_25_C_kJ_per_mol": {"ωB97M-V": 79.3, "PBE0-D3(BJ)": 71.5, "r²SCAN-D4": 68.9, "LC-ωPBE-D3(BJ)": 72.9, "ωB97M-V in C-PCM": 83.4}, "energy_without_thermal_terms_by_ωB97M-V_kJ_per_mol": 1.3, "centre": "Si3", "centre's_charge": 1.76, "centre's_neighbours": [{"atoms": "Si3–O7", "group": "OH(Si), which leaves", "length_ang": 1.864, "bond_order": 0.43, "charge": -0.9, "hydrogen_bonds_accepted": 0}, {"atoms": "Si3–O2", "group": "O(Si)", "length_ang": 1.633, "bond_order": 0.73, "charge": -1.0, "hydrogen_bonds_accepted": 0, "angle_from_the_leaving_atom": 91}, {"atoms": "Si3–Cl4", "group": "Cl", "length_ang": 2.268, "bond_order": 0.61, "charge": -0.51, "hydrogen_bonds_accepted": 0, "angle_from_the_leaving_atom": 178}, {"atoms": "Si3–O5", "group": "O(Si)", "length_ang": 1.654, "bond_order": 0.68, "charge": -1.0, "hydrogen_bonds_accepted": 1, "angle_from_the_leaving_atom": 88}, {"atoms": "Si3–O12", "group": "O(P)", "length_ang": 1.67, "bond_order": 0.65, "charge": -0.96, "hydrogen_bonds_accepted": 0, "angle_from_the_leaving_atom": 89}], "other_changing_bonds": [{"atoms": "O7–H28", "length_ang": 1.181, "bond_order": 0.43}, {"atoms": "O13–H28", "length_ang": 1.228, "bond_order": 0.39}]}, {"point": "the products' complex", "molecules": "Si₃H₈PO₆Cl + SiH₄O + 3 H₂O", "free_energy_at_25_C_kJ_per_mol": {"ωB97M-V": 45.5, "PBE0-D3(BJ)": 44.0, "r²SCAN-D4": 44.7, "LC-ωPBE-D3(BJ)": 43.2, "ωB97M-V in C-PCM": 48.3}, "energy_without_thermal_terms_by_ωB97M-V_kJ_per_mol": -25.9, "centre": "Si3", "centre's_charge": 1.79, "centre's_neighbours": [{"atoms": "Si3–O7", "group": "OH(Si), which leaves", "length_ang": 3.079, "bond_order": 0, "charge": -0.9, "hydrogen_bonds_accepted": 0}, {"atoms": "Si3–O2", "group": "O(Si)", "length_ang": 1.594, "bond_order": 0.78, "charge": -1.0, "hydrogen_bonds_accepted": 0}, {"atoms": "Si3–Cl4", "group": "Cl", "length_ang": 2.074, "bond_order": 0.84, "charge": -0.36, "hydrogen_bonds_accepted": 0}, {"atoms": "Si3–O5", "group": "O(Si)", "length_ang": 1.602, "bond_order": 0.75, "charge": -1.0, "hydrogen_bonds_accepted": 0}, {"atoms": "Si3–O13", "group": "O(P)", "length_ang": 1.628, "bond_order": 0.69, "charge": -0.97, "hydrogen_bonds_accepted": 0}], "imaginary_modes_counted_as_real_per_cm": ["10i"]}], "barrier": {"at_25_C_kJ_per_mol": {"ωB97M-V": 79.3, "PBE0-D3(BJ)": 71.5, "r²SCAN-D4": 68.9, "LC-ωPBE-D3(BJ)": 72.9, "ωB97M-V in C-PCM": 83.4}, "range_over_the_methods_kJ_per_mol": 14.5, "that_range_as_percent_of_ωB97M-V's_barrier": 18, "by_ωB97M-V_it_runs": "from the separate reactants to saddle 2", "its_parts_by_ωB97M-V_kJ_per_mol": {"energy_in_a_vacuum": -62.2, "the_continuum": 63.5, "zero_point_energy": 5.7, "thermal_enthalpy": -7.1, "minus_T_times_entropy": 79.4}, "the_same_rise_by_the_structures'_B3LYP-D4_kJ_per_mol": 77.1}, "rates": [{"celsius": 25, "barrier_by_ωB97M-V_kJ_per_mol": 79.3, "log10_of_the_rate_per_second_with_1_mol_per_L_of_etchant": {"ωB97M-V": -1.1, "PBE0-D3(BJ)": 0.3, "r²SCAN-D4": 0.7, "LC-ωPBE-D3(BJ)": 0.0, "ωB97M-V in C-PCM": -1.8}, "log10_of_the_dilute_rate_constant_from_the_separate_reactants_by_ωB97M-V_L_per_mol_s": -1.1}, {"celsius": 80, "barrier_by_ωB97M-V_kJ_per_mol": 93.0, "log10_of_the_rate_per_second_with_1_mol_per_L_of_etchant": {"ωB97M-V": -0.9, "PBE0-D3(BJ)": 0.3, "r²SCAN-D4": 0.7, "LC-ωPBE-D3(BJ)": 0.1, "ωB97M-V in C-PCM": -1.5}}, {"celsius": 160, "barrier_by_ωB97M-V_kJ_per_mol": 112.6, "log10_of_the_rate_per_second_with_1_mol_per_L_of_etchant": {"ωB97M-V": -0.6, "PBE0-D3(BJ)": 0.3, "r²SCAN-D4": 0.6, "LC-ωPBE-D3(BJ)": 0.2, "ωB97M-V in C-PCM": -1.1}}], "net_reaction": {"about": "That bond's reaction with the neutral reagent, between separate molecules in the continuum with no explicit water, each at 1 mol/L but for water, which is pure. Against eight measured equilibria, ωB97M-V's net reactions are 28 kJ/mol (109%) too favourable for the four in which HF replaces a borate's OH, and 6 (47%) off on average for the rest.", "smiles": "O=P(O)(O)O + [SiH3]O[Si](Cl)(O[SiH3])O[SiH3] >> O=P(O)(O)O[Si](Cl)(O[SiH3])O[SiH3] + O[SiH3]", "free_energy_at_25_C_kJ_per_mol": {"ωB97M-V": 20.8, "PBE0-D3(BJ)": 21.1, "r²SCAN-D4": 22.7, "LC-ωPBE-D3(BJ)": 18.7, "CCSD(T)": 22.6, "ωB97M-V in C-PCM": 25.7}, "energy_without_thermal_terms_by_ωB97M-V_kJ_per_mol": 7.4}, "other_saddles_or_held_points": {"about": "These are the structures' own B3LYP-D4 energies, with no thermal terms, above the reactants' complex. None is on the paths above.", "list": [{"between": ["the products' complex", "an adduct"], "is_a_saddle": true, "energy_kJ_per_mol": 27.0, "changing_bonds_ang": ["Si–O 2.27"]}, {"between": ["an adduct", "a side reaction's product"], "is_a_saddle": true, "energy_kJ_per_mol": 38.6, "changing_bonds_ang": ["Si–Cl 2.37", "O–H 1.20", "O–H 1.22"]}]}, "starts_in_the_search": 10231, "series": ["Si(OSiH₃)₂R–OSiH₃, in which what changes is the group R on the centre", "Si(OSiH₃)₂Cl–OSiH₃ with each etchant"], "structures_ang": {"the separate cluster": ["Si -2.147 -0.123 1.710", "O -0.904 -0.178 0.624", "Si 0.536 0.230 0.038", "Cl 1.531 1.336 1.479", "O 0.398 1.128 -1.287", "Si -0.341 2.349 -2.125", "O 1.414 -1.072 -0.302", "Si 2.034 -2.541 0.139", "H -3.301 0.547 1.069", "H -2.501 -1.512 2.077", "H -1.717 0.632 2.909", "H 0.199 3.647 -1.661", "H -0.042 2.149 -3.559", "H -1.802 2.292 -1.888", "H 2.637 -3.148 -1.068", "H 3.063 -2.338 1.184", "H 0.944 -3.398 0.659"], "the reactants' complex": ["Si -0.188 1.195 2.620", "O 0.338 -0.371 2.650", "Si 0.846 -1.754 2.022", "Cl 1.738 -2.829 3.541", "O 1.972 -1.507 0.868", "Si 3.448 -0.731 0.682", "O -0.336 -2.644 1.409", "Si -1.922 -2.792 0.949", "O 0.769 -1.962 -1.586", "P 0.156 -0.529 -1.814", "O 1.388 0.443 -1.784", "O -0.694 -0.241 -0.521", "O -0.625 -0.503 -3.076", "O -1.864 2.070 -0.759", "O 0.768 2.851 -1.107", "O -2.541 1.470 -3.285", "H 0.660 1.981 1.699", "H -1.600 1.229 2.183", "H -0.070 1.725 3.997", "H 3.252 0.725 0.839", "H 4.372 -1.238 1.722", "H 3.937 -1.072 -0.667", "H -1.986 -3.010 -0.510", "H -2.467 -3.975 1.654", "H -2.678 -1.584 1.342", "H 1.289 -2.035 -0.753", "H 1.182 1.410 -1.510", "H -1.205 0.635 -0.538", "H -2.582 2.349 -0.171", "H -2.243 1.983 -1.675", "H -0.188 2.745 -0.890", "H 1.193 3.090 -0.268", "H -1.858 0.758 -3.310", "H -2.260 2.116 -3.951"], "saddle 1": ["Si 2.504 0.555 1.843", "O 1.434 1.069 0.676", "Si -0.127 1.512 0.563", "Cl -0.105 3.125 2.013", "O -1.227 0.563 1.317", "Si -2.684 0.847 2.082", "O -0.571 2.390 -0.714", "Si -1.079 2.221 -2.284", "O 1.369 -1.973 -0.257", "P 0.616 -1.270 -1.452", "O 1.721 -0.887 -2.478", "O -0.206 -2.359 -2.221", "O -0.238 -0.140 -0.978", "O 2.797 1.376 -1.867", "O -1.864 -3.457 -0.545", "O -0.526 -2.175 1.555", "H 2.976 1.718 2.626", "H 1.832 -0.415 2.734", "H 3.638 -0.072 1.134", "H -3.370 1.984 1.429", "H -3.474 -0.394 1.932", "H -2.453 1.132 3.514", "H -2.272 1.352 -2.371", "H -1.452 3.591 -2.711", "H 0.004 1.730 -3.160", "H 0.762 -2.134 0.529", "H 2.194 -0.001 -2.285", "H -0.903 -2.816 -1.631", "H 3.757 1.331 -1.735", "H 2.419 1.472 -0.971", "H -2.775 -3.138 -0.636", "H -1.534 -3.071 0.298", "H -0.389 -2.442 2.477", "H -0.776 -1.227 1.576"], "intermediate 1": ["Si 2.395 0.829 1.948", "O 1.443 1.010 0.599", "Si -0.164 1.209 0.310", "Cl -0.164 2.978 1.950", "O -1.246 0.398 1.252", "Si -2.514 0.807 2.252", "O -0.668 2.306 -0.784", "Si -1.106 2.297 -2.381", "O 1.328 -2.034 -0.274", "P 0.632 -1.280 -1.451", "O 1.724 -0.864 -2.452", "O -0.291 -2.243 -2.237", "O -0.185 -0.107 -0.926", "O 2.921 1.285 -1.873", "O -1.910 -3.449 -0.684", "O -0.565 -2.337 1.486", "H 3.011 2.117 2.331", "H 1.597 0.277 3.066", "H 3.461 -0.127 1.571", "H -3.243 1.981 1.727", "H -3.405 -0.378 2.231", "H -2.056 1.035 3.638", "H -2.274 1.412 -2.598", "H -1.473 3.691 -2.719", "H 0.021 1.861 -3.236", "H 0.705 -2.246 0.498", "H 2.255 0.007 -2.242", "H -0.990 -2.745 -1.655", "H 3.878 1.170 -1.753", "H 2.562 1.436 -0.975", "H -2.818 -3.112 -0.748", "H -1.580 -3.153 0.196", "H -0.431 -2.632 2.401", "H -0.853 -1.399 1.532"], "saddle 2": ["Si -2.725 -2.238 -1.335", "O -1.452 -1.394 -1.970", "Si -0.227 -0.454 -1.438", "Cl 0.836 -0.633 -3.433", "O -0.281 1.194 -1.575", "Si -0.568 2.288 -2.801", "O -1.036 -0.272 0.231", "Si -1.982 1.008 0.766", "O 2.808 -1.399 1.119", "P 1.481 -1.894 0.647", "O 1.513 -3.446 0.323", "O 1.088 -1.173 -0.702", "O 0.290 -1.713 1.597", "O 2.606 0.995 2.047", "O 1.739 2.445 0.113", "O 0.591 0.339 3.494", "H -3.739 -1.317 -0.771", "H -3.322 -3.009 -2.449", "H -2.251 -3.164 -0.280", "H -1.169 3.469 -2.141", "H 0.700 2.677 -3.454", "H -1.517 1.718 -3.782", "H -2.699 0.508 1.959", "H -2.938 1.373 -0.299", "H -1.140 2.167 1.131", "H 2.259 1.576 1.273", "H 2.313 -3.759 -0.135", "H -0.503 -0.981 1.012", "H 1.821 0.835 2.689", "H 2.789 0.067 1.657", "H 2.450 2.603 -0.529", "H 1.033 1.997 -0.394", "H 0.427 -0.507 3.023", "H 0.805 0.095 4.408"], "the products' complex": ["Si -1.019 -1.048 3.525", "O 0.013 -0.056 2.691", "Si 0.652 0.486 1.335", "Cl 2.291 1.629 1.890", "O -0.313 1.418 0.460", "Si -0.888 2.915 0.051", "O -1.750 -1.330 0.693", "Si -2.949 -0.541 -0.107", "O 2.953 -0.798 -1.397", "P 1.557 -1.369 -0.971", "O 1.580 -2.845 -0.880", "O 0.464 -0.853 -1.949", "O 1.253 -0.738 0.446", "O -0.861 -3.764 -0.005", "O 3.097 1.834 -1.592", "O 0.830 1.389 -3.088", "H -2.417 -0.597 3.373", "H -0.624 -0.905 4.948", "H -0.841 -2.457 3.120", "H 0.221 3.894 0.120", "H -1.966 3.293 0.991", "H -1.410 2.826 -1.329", "H -2.525 -0.084 -1.455", "H -4.146 -1.408 -0.271", "H -3.312 0.640 0.710", "H 3.044 0.204 -1.452", "H 3.046 2.297 -0.740", "H 1.590 1.766 -2.588", "H 0.053 -3.546 -0.307", "H 0.106 2.029 -3.013", "H -1.452 -2.238 0.415", "H 3.891 2.182 -2.029", "H 0.576 0.076 -2.387", "H -0.745 -4.300 0.793"]}, "run_times": ["search by a learned potential (OrbMol-v2) plus a model of solvation (34 atoms): 802 s on 32 vCPUs (Intel Xeon).", "convergence of saddles, with the descents to their ends, by B3LYP-D4 in C-PCM water, in PySCF, 4 runs (34 atoms): 1,212 to 1,898 s each on 16 vCPUs (AMD EPYC).", "relaxation of the lowest candidates by B3LYP-D4 in C-PCM water, in PySCF, 5 runs (34 atoms): 91 to 991 s each on 16 vCPUs (AMD EPYC, Intel Xeon).", "vibrations by B3LYP-D4 in C-PCM water, in PySCF, 14 runs (34 atoms): 667 to 881 s each on 32 vCPUs (AMD EPYC, Intel Xeon).", "def2-TZVPD single points in PySCF, in four functionals in SMD water, and in ωB97M-V also in C-PCM and a vacuum, 7 runs (34 atoms): 1,253 to 1,827 s each on 8 vCPUs (AMD EPYC).", "search by a learned potential (OrbMol-v2) plus a model of solvation, 4 runs (17 to 19 atoms): 209 to 428 s each on 16 vCPUs (AMD EPYC, Intel Xeon).", "relaxation of the lowest candidates by B3LYP-D4 in C-PCM water, in PySCF, 2 runs (17 to 19 atoms): 188 to 333 s each on 8 vCPUs (AMD EPYC).", "vibrations by B3LYP-D4 in C-PCM water, in PySCF, 4 runs (17 to 19 atoms): 212 to 526 s each on 16 vCPUs (AMD EPYC).", "relaxation of the lowest candidates by B3LYP-D4 in C-PCM water, in PySCF, 4 runs (6 to 17 atoms): 17 to 276 s each on 4 vCPUs (AMD EPYC, Intel Xeon).", "def2-TZVPD single points in PySCF, in four functionals in SMD water, and in ωB97M-V also in C-PCM and a vacuum, 6 runs (6 to 19 atoms): 39 to 679 s each on 4 vCPUs (AMD EPYC, Intel Xeon).", "search by a learned potential (OrbMol-v2) plus a model of solvation, 2 runs (6 to 8 atoms): 18 to 161 s each on 4 vCPUs (AMD EPYC).", "vibrations by B3LYP-D4 in C-PCM water, in PySCF, 2 runs (6 to 8 atoms): 21 to 79 s each on 4 vCPUs (AMD EPYC)."]}